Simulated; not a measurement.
{"subject": "Segregation of As in place of Si to the coincidence interface of C54 TiSi2(001) with two sheets of graphene", "series": ["Guests in place of Si at the coincidence interface of C54 TiSi2(001) with two sheets of graphene, in which the guest changes", "As in place of Si at the interfaces of TiSi2 (C54), in which the other material or the faces that meet changes"], "method": "Plane-wave PAW r²SCAN+rVV10, at a cutoff of 390 eV, with no spin–orbit coupling, zero-point energy or entropy. The periodic cell has 111 sites and one guest for every 0.59 nm² of the interface, 8.2 Å from its images. Its size is fixed, and its second interface, whose atoms are held, is 16.0 Å away across the TiSi2. The learned potential PET-MAD proposed forms at the interface from 84 starts. r²SCAN+rVV10 relaxed 8 of those forms, mostly the likeliest to be lowest. The perfect crystal, in a cell of 96 sites, was searched likewise. Throughout, the perfect crystal included, the guest replaces one Si atom. It may prefer another sort of site, which isn't compared here. A guest beside a vacancy wasn't tried, and a large one may lie lower there. Nor was it tried on the sites of the C or inside that, where it may lie lower. Relaxations ran to 0.015 eV/Å, looser than the program's default, on 6 k-points with a Gaussian smearing of 0.25 eV. Each energy is a single point on 41 k-points, at a smearing of 0.15 eV, with a search for lower electronic states, extrapolated to no smearing. In those the program solves a few k-points and interpolates to the rest, which isn't its default, and the search's trials take a coarser mesh. The other cells' meshes are about as dense. The other methods are such single points on r²SCAN+rVV10's lowest structures, scaled to their own volume of TiSi2: rev-vdW-DF2 (390 eV, lengths × 1.0059) and RPBE+D4 (390 eV, lengths × 0.9936). Neighbours are an element's atoms up to 1.25 times as far as its nearest. A segregation energy is a form's energy less that of the guest's lowest form in the perfect crystal, so a negative one means that the interface binds it. Whether the guest would dissolve or precipitate isn't tested.", "known_errors": "In our tests on 6 cases at interfaces, twice the area moved the lowest segregation energy by 0.04 eV on average (8% of the mean size, and at most 0.11 eV), and the change in the work of separation by 0.07 eV on average (8% of the mean size, and at most 0.18 eV). Harder searches on other potentials found a form over 0.05 eV lower, in the bulk or at the interface, in none of 20 random cases, and on the faces in 4 of 20. None of those tests had a compound wire or SiO2. ", "lab_check": "Too few measurements could be compared to pass or fail our segregation energies at interfaces. Against the only one, a loosely measured enthalpy at Al's interface with Al₂O₃, r²SCAN bound the guest too weakly, by 57% of the measured size.", "clean_interface": {"method": "r²SCAN+rVV10", "surface_cells_of_wire_and_partner": [1, 4], "angle_between_their_shortest_lattice_vectors_deg": 0.1, "wire_strain_percent": 0, "partner_principal_strains_percent": [-2.8, -3.4], "wire_thickness_A": 16.0, "partner_thickness_A": 6.6, "wire_atoms_in_a_full_layer": 9, "wire_atoms_added_at_the_interface": 0, "wires_outer_layers": [{"atoms": 1, "spacing_from_the_partners_first_layer_A": 2.15}, {"atoms": 8, "spacing_from_the_partners_first_layer_A": 3.26}], "pairs_across_the_interface": {"Si-C": {"shortest_A": 3.19}, "Ti-C": {"shortest_A": 2.44, "within_2.83_A": {"pairs_per_nm2": 10.2, "mean_A": 2.48}}}, "parted_face": "The faces keep the interface's own arrangement or number of atoms, so they aren't both perfect.", "work_of_adhesion_against_a_perfect_face_J_m2": 0.44, "work_of_parting_one_layer_within_the_wire_J_m2": 3.76, "found_by": "learned potentials' searches over translations and the number of the wire's formula units, with the lowest forms relaxed in r²SCAN+rVV10. The orientation and termination were chosen, and the interface was kept sharp.", "antisites": "The clean interface already has Si on a site of the crystal's Ti (2.0 Å from the plane). Sites here are named by their atoms in the clean cell. So a guest or vacancy in such an atom's place is really on the other sublattice, and its binding includes that antisite's removal, while the other element in its place restores the crystal's order."}, "in_the_perfect_crystal": [{"form": "in place of Si", "r²SCAN+rVV10": {"site_without_the_guest": {"neighbours": "5 Si at a mean 2.65 Å and 5 Ti at a mean 2.66 Å", "Voronoi_volume_A3": 13.9}, "guest_to_neighbours_A": {"Ti": [2.53, 2.53, 2.71, 2.71, 2.77], "Si": [2.59, 2.59, 2.71, 2.87, 2.87, 3.21, 3.21, 3.21, 3.21]}, "guest_Voronoi_volume_A3": 14.3, "largest_move_of_the_host_A": 0.08, "guest_Bader_charge_e": -0.95}}], "at_the_interface": [{"form": "in place of Si, 1.6 Å from the plane (the roomiest site)", "such_places_per_nm2": 1.7, "r²SCAN+rVV10": {"site_without_the_guest": {"neighbours": "5 Si at a mean 2.84 Å, 3 Ti at a mean 2.59 Å and 9 C at a mean 3.70 Å", "Voronoi_volume_A3": 18.5}, "guest_to_neighbours_A": {"Si": [2.45, 2.95], "Ti": [2.52, 2.57, 2.59], "C": [3.24, 3.36, 3.36, 3.46, 3.5, 3.51, 3.73, 3.96, 4.01]}, "guest_Voronoi_volume_A3": 19.3, "largest_move_of_the_host_A": 0.14, "guest_Bader_charge_e": -0.88, "segregation_energy_eV": -0.9}}, {"form": "in place of Si, 1.6 Å from the plane", "such_places_per_nm2": 1.7, "r²SCAN+rVV10": {"site_without_the_guest": {"neighbours": "4 Si at a mean 2.70 Å, 4 Ti at a mean 2.67 Å and 9 C at a mean 3.65 Å", "Voronoi_volume_A3": 16.7}, "guest_to_neighbours_A": {"Si": [2.52, 2.81, 3.08, 3.1], "Ti": [2.56, 2.6, 2.63, 2.8], "C": [3.18, 3.29, 3.29, 3.48, 3.55, 3.61, 3.7, 3.81]}, "guest_Voronoi_volume_A3": 17.5, "largest_move_of_the_host_A": 0.2, "guest_Bader_charge_e": -0.95, "segregation_energy_eV": -0.58}}, {"form": "in place of Si, 1.6 Å from the plane", "such_places_per_nm2": 1.7, "r²SCAN+rVV10": {"site_without_the_guest": {"neighbours": "4 Si at a mean 2.72 Å, 4 Ti at a mean 2.65 Å and 9 C at a mean 3.61 Å", "Voronoi_volume_A3": 16.3}, "guest_to_neighbours_A": {"Si": [2.57, 2.73, 2.98, 3.16], "Ti": [2.59, 2.63, 2.64, 2.65], "C": [3.15, 3.23, 3.28, 3.52, 3.56, 3.71, 3.72, 3.74]}, "guest_Voronoi_volume_A3": 17.1, "largest_move_of_the_host_A": 0.13, "guest_Bader_charge_e": -0.96, "segregation_energy_eV": -0.51}}, {"form": "in place of Si, 1.7 Å from the plane", "such_places_per_nm2": 1.7, "r²SCAN+rVV10": {"site_without_the_guest": {"neighbours": "4 Si at a mean 2.68 Å and 3 Ti at a mean 2.58 Å", "Voronoi_volume_A3": 17.4}, "guest_to_neighbours_A": {"Ti": [2.54, 2.58, 2.62], "Si": [2.57, 2.57, 3.0, 3.06, 3.16], "C": [3.33, 3.39, 3.46, 3.52, 3.54, 3.58, 3.9, 3.99]}, "guest_Voronoi_volume_A3": 18.4, "largest_move_of_the_host_A": 0.11, "guest_Bader_charge_e": -0.86, "segregation_energy_eV": -0.49}}, {"form": "in place of Si, 1.9 Å from the plane", "such_places_per_nm2": 1.7, "r²SCAN+rVV10": {"site_without_the_guest": {"neighbours": "2 Si at a mean 2.37 Å and 5 Ti at a mean 2.68 Å", "Voronoi_volume_A3": 17.4}, "guest_to_neighbours_A": {"Si": [2.46, 2.55], "Ti": [2.5, 2.5, 2.56, 2.86], "C": [3.37, 3.45, 3.76, 3.79, 3.83, 3.94, 4.15, 4.15, 4.21]}, "guest_Voronoi_volume_A3": 18.2, "largest_move_of_the_host_A": 0.08, "guest_Bader_charge_e": -1.14, "segregation_energy_eV": -0.24}}, {"form": "in place of Si, 2.0 Å from the plane", "such_places_per_nm2": 1.7, "r²SCAN+rVV10": {"site_without_the_guest": {"neighbours": "5 Si at a mean 2.67 Å and 3 Ti at a mean 2.81 Å", "Voronoi_volume_A3": 18.3}, "guest_to_neighbours_A": {"Si": [2.4, 2.42, 2.91, 2.94, 2.96], "Ti": [2.65, 2.84, 2.93]}, "guest_Voronoi_volume_A3": 18.9, "largest_move_of_the_host_A": 0.1, "guest_Bader_charge_e": -0.86, "segregation_energy_eV": -0.05}}, {"form": "in place of Si, 3.8 Å from the plane (the tightest site)", "such_places_per_nm2": 1.7, "r²SCAN+rVV10": {"site_without_the_guest": {"neighbours": "5 Si at a mean 2.58 Å and 5 Ti at a mean 2.68 Å", "Voronoi_volume_A3": 13.5}, "guest_to_neighbours_A": {"Si": [2.47, 2.65, 2.65, 2.79, 2.8], "Ti": [2.51, 2.52, 2.71, 2.75, 2.79]}, "guest_Voronoi_volume_A3": 14.0, "largest_move_of_the_host_A": 0.11, "guest_Bader_charge_e": -0.95, "segregation_energy_eV": 0.3}}], "lowest_form": {"segregation_energy_eV": {"r²SCAN+rVV10": -0.9, "rev-vdW-DF2": -0.8, "RPBE+D4": -0.81}, "agreement": "The methods agree on the sign. In r²SCAN+rVV10, rev-vdW-DF2 and RPBE+D4 the interface binds the guest. They span 0.10 eV, or 11% of the largest."}, "cohesion": {"method": "The cell is parted between its two materials by 13 Å of vacuum, with a dipole correction, and relaxed. The change in the work of separation is the guest's energy on the faces less that in its lowest form at the interface (Rice and Wang's measure), so a positive one strengthens it and a negative one embrittles it. This is ideal brittle parting, with no plasticity, and it matters only as far as the guest gathers there. r²SCAN+rVV10 relaxed 3 of the potential's forms on the faces. The two materials stay joined at the cell's second interface.", "lab_check": "This sort missed its lab check, of the sign of a guest's effect on adhesion. With the guest in the lowest form that counted on either face, r²SCAN (in some cases r²SCAN+rVV10) had the right sign in 12 of 13 cases where it lowers a measured adhesion, and in 6 of 11 where it raises one (3 of 11 before we found values on oxides' faces unsound, and stopped counting them). With the guest kept on the wire's face those were 9 of 13 and 9 of 11. Most of the measurements are loose, and a bare face can be far more reactive than a real one.", "doubts": ["Some of these results are doubtful; see the notes after them."], "with_the_guest_on_the_face_of_the_wire": {"form": "in place of Si, 0.3 Å beyond the outermost plane of the face of TiSi2", "r²SCAN+rVV10": {"site_without_the_guest": {"neighbours": "3 Si at a mean 2.78 Å and 4 Ti at a mean 2.63 Å"}, "guest_off_that_site_A": 0.36, "guest_to_neighbours_A": {"Si": [2.43], "Ti": [2.59, 2.59, 2.63, 2.83]}, "largest_move_of_the_host_A": 0.15, "guest_Bader_charge_e": -1.1, "change_in_work_function_eV": 0.01, "segregation_energy_eV": -0.8}, "change_in_work_of_separation_eV_per_guest": {"r²SCAN+rVV10": 0.1, "rev-vdW-DF2": 0.07, "RPBE+D4": 0.15}, "at_this_coverage": {"r²SCAN+rVV10": {"J_m2": 0.03, "percent_of_the_clean_work": 4.9}}, "agreement": "The methods agree on the sign. In r²SCAN+rVV10, rev-vdW-DF2 and RPBE+D4 it raises the work of this parting, which may not be the easiest. They span 0.08 eV, or 53% of the largest."}, "with_the_guest_on_the_face_of_the_other_material": "No form there counted, so there's no value, though that parting may be the easier one.", "notes_on_the_results": {"doubts": ["So its faces are metastable, and the value of a guest that disturbs them is unsure by up to about 0.4 eV."]}}, "structure": {"about": "The lowest form at the interface, relaxed in r²SCAN+rVV10, in Å, from the guest outwards. The interface is normal to z.", "cell": [[7.103, 4.125, 0.0], [-7.145, 4.125, 0.0], [0.772, -0.391, 22.646]], "atoms": "As 0.00 0.00 0.00; Si 0.16 2.44 -0.21; Ti -2.26 1.09 -0.27; Ti 2.40 0.88 -0.25; Ti 0.10 0.98 -2.40; Si 0.21 -1.64 -2.44; Si 2.62 -1.75 -0.17; Si 0.12 -3.16 -0.64; C 0.91 0.55 3.06; Si -2.24 -0.28 -2.45; C 0.91 -0.82 3.13; C -0.29 1.25 3.11; Si 2.46 -0.49 -2.36; C -1.47 0.56 3.08; C -0.28 -1.51 3.14; C -1.47 -0.82 3.08; Si -3.37 -1.15 -0.61; C 2.08 1.23 2.84; C 2.10 -1.50 3.01; C -0.30 2.61 3.03; Si 2.39 2.26 -2.44; Si -2.30 2.40 -2.42; C -2.65 1.25 2.95; C -2.64 -1.51 2.91; C -0.27 -2.88 3.06; C 2.08 2.61 2.77; Si 0.02 3.57 -2.47; C 3.28 0.55 2.84; C 0.88 3.31 2.89; C 3.28 -0.82 2.95; C 2.11 -2.88 2.92; C 0.92 -3.57 2.96; Si 1.34 0.29 -4.54; Ti -1.09 -1.09 -4.52; C -3.84 0.56 2.84; Si 4.77 -0.54 -0.32; C -3.83 -0.82 2.80; Si -1.13 1.65 -4.54; Ti -5.11 0.01 0.81; Si 1.26 -2.50 -4.52; Ti -4.68 0.92 -2.34; Ti 4.86 1.01 -2.28; C 4.47 1.24 2.89; C 4.48 -1.51 2.99; Ti 1.28 3.03 -4.55; Si -3.48 0.30 -4.51; Ti 3.65 -1.10 -4.53; Si 3.64 1.63 -4.48; C -0.29 -0.11 6.32; C 0.90 -0.80 6.30; C 5.65 0.56 3.00; C -0.30 1.26 6.30; C 5.66 -0.82 3.03; C -1.48 -0.80 6.29; C 2.08 -0.11 6.26; C 0.88 1.95 6.27; C 2.07 1.26 6.24; C 0.91 -2.18 6.29; Si -1.06 0.30 -6.65; C -1.49 1.95 6.28; C -2.67 -0.11 6.23; C -1.47 -2.17 6.29; Ti 1.29 -1.10 -6.66; C -2.68 1.26 6.24; C -0.28 -2.86 6.30; Si 1.24 1.63 -6.65; C 3.27 -0.80 6.24; C 0.88 3.32 6.25; C 2.09 -2.86 6.23; Si -1.11 -2.48 -6.65; C 3.26 1.95 6.21; C -3.85 -0.80 6.19; C 3.28 -2.18 6.23; Ti -1.10 3.04 -6.65; Si 6.04 0.33 -4.51; Ti -3.46 -1.10 -6.64; Si 3.69 0.30 -6.64; C 4.46 -0.11 6.26; Si -3.50 1.64 -6.65; C 4.45 1.26 6.24; C -5.04 -0.11 6.21; C 5.65 -0.80 6.29; Si 0.06 -0.41 -8.77; Si -5.81 0.30 -6.65; Si 0.13 2.35 -8.77; Ti -2.28 0.97 -8.77; Ti 2.47 0.97 -8.77; Si -2.23 -1.77 -8.77; C 6.83 -0.11 6.29; Si 2.52 -1.78 -8.77; Ti 0.12 -3.15 -8.77; Ti -0.31 -1.48 9.60; Si -0.45 1.31 9.65; Si 2.19 -0.15 9.65; Si -4.68 -0.41 -8.76; Si -2.58 -0.13 9.64; Si 4.81 -0.41 -8.77; Ti 2.05 2.65 9.60; Si 1.97 -2.82 9.65; Si 4.31 1.32 9.65; Ti 4.45 -1.47 9.60; Ti 0.10 0.97 -10.94; Si 0.13 -1.76 -10.89; Si -2.29 -0.42 -10.89; Si 2.47 -0.43 -10.89; Si -2.27 2.37 -10.89; Si 2.48 2.37 -10.89; Si 0.07 3.70 -10.89; Si 6.93 -0.15 9.65; Ti -4.65 0.97 -10.93; Ti 4.85 0.97 -10.94"}, "run_times": ["r²SCAN+rVV10 stresses of the perfect crystal, for its lattice, in the DFT code (6 atoms): 131 s on 16 vCPUs (AMD EPYC).", "relaxations with the learned potential PET-MAD, which propose the guest's sites, 3 runs (96 to 111 atoms): 106 to 214 s each on 16 vCPUs (AMD EPYC, Intel Xeon).", "r²SCAN+rVV10 relaxation, 17 runs (96 to 111 atoms): 55 to 702 s each on 8 vCPUs (AMD EPYC, Intel Xeon).", "r²SCAN+rVV10 single point, with a search for lower electronic states, in the DFT code, 14 runs (96 to 111 atoms): 321 to 3,042 s each on 8 vCPUs (AMD EPYC, Intel Xeon).", "rev-vdW-DF2 stresses of the perfect crystal, for its lattice, in the DFT code (6 atoms): 64 s on 16 vCPUs (AMD EPYC).", "rev-vdW-DF2 single point, with a search for lower electronic states, in the DFT code, 7 runs (96 to 111 atoms): 273 to 593 s each on 8 vCPUs (AMD EPYC, Intel Xeon).", "RPBE+D4 stresses of the perfect crystal, for its lattice, in the DFT code (6 atoms): 67 s on 16 vCPUs (AMD EPYC).", "RPBE+D4 single point, with a search for lower electronic states, in the DFT code, 7 runs (96 to 111 atoms): 225 to 790 s each on 8 vCPUs (AMD EPYC, Intel Xeon)."]}